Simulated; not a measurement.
{"series": "Wet etching by NH₃, with 3 further water molecules: Si(GeH₃)–GeH₃, with H or OH on the centre", "what_changes": "the number of OH groups on the centre", "about": "These values are gathered from the members' own records, and the series may have further members that aren't given here. A pair of members is compared in the methods that have both. The methods disagree on it if two put it in opposite orders, each by more than any stated margin, and it's otherwise too close to tell if one is within that margin. Signs are counted likewise. A percentage is null where the mean size is within the margin. Agreement between methods doesn't show that they're right.", "quantities": [{"quantity": "the free-energy barrier at 25 °C, in kJ/mol, as the largest rise from the separate reactants, their complex or an intermediate", "methods_and_checks": ["Each cluster is a free molecule, whose name gives the bond that breaks after a dash, or as atoms 1 and 2 of its SMILES, and one step's rate isn't a film's etch rate. The functionals' values are def2-TZVPD single points by PySCF 2.15.1, in SMD water unless another continuum is named, on B3LYP-D4's structures, which a learned potential proposed, and with B3LYP-D4's vibrations. Any CCSD(T) is Psi4 1.11's DLPNO, with MP2's correction to the basis limit and ωB97M-V's solvation. The separate reactants are the cluster alone, and the etchant with its waters, each at 1 mol/L but for water, which is pure. Every method's barrier is along the path whose top is the lowest found by ωB97M-V, though it may start from a minimum beside that path, and every method's highest free energy is on that same path, which needn't be the lowest by the other methods. These calculations missed their check against measurements. ωB97M-V's barriers are 13 kJ/mol (17%) off on average for molecules in water, and order 49 of 53 clearly different pairs rightly, but its differences are about as far off as the measured ones are large. Against films' etch rates it's 27 kJ/mol (30%) off for Si, Ge and their compounds, and 44 (54%) too low for metals' oxides. It orders only 24 of 35 clear pairs of films rightly, and wrongly makes nitride faster than silica in dilute HF, and Ge slower than Si in H₂O₂."], "members": [{"member": "SiH₂(GeH₃)–GeH₃", "note": "Direct.", "ωB97M-V": 124.9, "PBE0-D3(BJ)": 122.3, "r²SCAN-D4": 122.7, "LC-ωPBE-D3(BJ)": 134.7, "ωB97M-V in C-PCM": 130.8}, {"member": "Si(GeH₃)(OH)₂–GeH₃", "note": "Associative. Its record lists a doubt.", "ωB97M-V": 74.4, "PBE0-D3(BJ)": 71.2, "r²SCAN-D4": 68.3, "LC-ωPBE-D3(BJ)": 86.8, "ωB97M-V in C-PCM": 71.0}], "agreement": {"margin": 4.0, "all methods": {"on_each_member's_sign": {"agree": 2, "disagree": 0}, "on_each_pair's_order": {"agree": 1, "disagree": 0}}, "PBE0-D3(BJ) against ωB97M-V": {"on_each_member's_sign": {"agree": 2, "disagree": 0}, "on_each_pair's_order": {"agree": 1, "disagree": 0}, "mean_difference": -2.9, "mean_absolute_difference_as_percent_of_the_mean_size": 2.9, "mean_absolute_difference_in_changes_between_members_as_percent_of_their_mean_size": 1.2}, "r²SCAN-D4 against ωB97M-V": {"on_each_member's_sign": {"agree": 2, "disagree": 0}, "on_each_pair's_order": {"agree": 1, "disagree": 0}, "mean_difference": -4.15, "mean_absolute_difference_as_percent_of_the_mean_size": 4.2, "mean_absolute_difference_in_changes_between_members_as_percent_of_their_mean_size": 7.7}, "LC-ωPBE-D3(BJ) against ωB97M-V": {"on_each_member's_sign": {"agree": 2, "disagree": 0}, "on_each_pair's_order": {"agree": 1, "disagree": 0}, "mean_difference": 11.1, "mean_absolute_difference_as_percent_of_the_mean_size": 11.1, "mean_absolute_difference_in_changes_between_members_as_percent_of_their_mean_size": 5.1}, "ωB97M-V in C-PCM against ωB97M-V": {"on_each_member's_sign": {"agree": 2, "disagree": 0}, "on_each_pair's_order": {"agree": 1, "disagree": 0}, "mean_difference": 1.25, "mean_absolute_difference_as_percent_of_the_mean_size": 4.7, "mean_absolute_difference_in_changes_between_members_as_percent_of_their_mean_size": 18.4}}}, {"quantity": "the path's highest free energy above the separate reactants at 25 °C, in kJ/mol", "methods_and_checks": ["Each cluster is a free molecule, whose name gives the bond that breaks after a dash, or as atoms 1 and 2 of its SMILES, and one step's rate isn't a film's etch rate. The functionals' values are def2-TZVPD single points by PySCF 2.15.1, in SMD water unless another continuum is named, on B3LYP-D4's structures, which a learned potential proposed, and with B3LYP-D4's vibrations. Any CCSD(T) is Psi4 1.11's DLPNO, with MP2's correction to the basis limit and ωB97M-V's solvation. The separate reactants are the cluster alone, and the etchant with its waters, each at 1 mol/L but for water, which is pure. Every method's barrier is along the path whose top is the lowest found by ωB97M-V, though it may start from a minimum beside that path, and every method's highest free energy is on that same path, which needn't be the lowest by the other methods. These calculations missed their check against measurements. ωB97M-V's barriers are 13 kJ/mol (17%) off on average for molecules in water, and order 49 of 53 clearly different pairs rightly, but its differences are about as far off as the measured ones are large. Against films' etch rates it's 27 kJ/mol (30%) off for Si, Ge and their compounds, and 44 (54%) too low for metals' oxides. It orders only 24 of 35 clear pairs of films rightly, and wrongly makes nitride faster than silica in dilute HF, and Ge slower than Si in H₂O₂."], "members": [{"member": "SiH₂(GeH₃)–GeH₃", "ωB97M-V": 124.9, "PBE0-D3(BJ)": 122.3, "r²SCAN-D4": 122.7, "LC-ωPBE-D3(BJ)": 134.7, "ωB97M-V in C-PCM": 130.8}, {"member": "Si(GeH₃)(OH)₂–GeH₃", "ωB97M-V": 74.4, "PBE0-D3(BJ)": 71.2, "r²SCAN-D4": 68.3, "LC-ωPBE-D3(BJ)": 86.8, "ωB97M-V in C-PCM": 71.0}], "agreement": {"margin": 4.0, "all methods": {"on_each_member's_sign": {"agree": 2, "disagree": 0}, "on_each_pair's_order": {"agree": 1, "disagree": 0}}, "PBE0-D3(BJ) against ωB97M-V": {"on_each_member's_sign": {"agree": 2, "disagree": 0}, "on_each_pair's_order": {"agree": 1, "disagree": 0}, "mean_difference": -2.9, "mean_absolute_difference_as_percent_of_the_mean_size": 2.9, "mean_absolute_difference_in_changes_between_members_as_percent_of_their_mean_size": 1.2}, "r²SCAN-D4 against ωB97M-V": {"on_each_member's_sign": {"agree": 2, "disagree": 0}, "on_each_pair's_order": {"agree": 1, "disagree": 0}, "mean_difference": -4.15, "mean_absolute_difference_as_percent_of_the_mean_size": 4.2, "mean_absolute_difference_in_changes_between_members_as_percent_of_their_mean_size": 7.7}, "LC-ωPBE-D3(BJ) against ωB97M-V": {"on_each_member's_sign": {"agree": 2, "disagree": 0}, "on_each_pair's_order": {"agree": 1, "disagree": 0}, "mean_difference": 11.1, "mean_absolute_difference_as_percent_of_the_mean_size": 11.1, "mean_absolute_difference_in_changes_between_members_as_percent_of_their_mean_size": 5.1}, "ωB97M-V in C-PCM against ωB97M-V": {"on_each_member's_sign": {"agree": 2, "disagree": 0}, "on_each_pair's_order": {"agree": 1, "disagree": 0}, "mean_difference": 1.25, "mean_absolute_difference_as_percent_of_the_mean_size": 4.7, "mean_absolute_difference_in_changes_between_members_as_percent_of_their_mean_size": 18.4}}}, {"quantity": "the free energy of the whole reaction with the neutral reagent, between separate molecules with no explicit water at 25 °C, in kJ/mol", "methods_and_checks": ["Each cluster is a free molecule, whose name gives the bond that breaks after a dash, or as atoms 1 and 2 of its SMILES, and one step's rate isn't a film's etch rate. The functionals' values are def2-TZVPD single points by PySCF 2.15.1, in SMD water unless another continuum is named, on B3LYP-D4's structures, which a learned potential proposed, and with B3LYP-D4's vibrations. Any CCSD(T) is Psi4 1.11's DLPNO, with MP2's correction to the basis limit and ωB97M-V's solvation. The separate reactants are the cluster alone, and the etchant with its waters, each at 1 mol/L but for water, which is pure.", "Against eight measured equilibria, ωB97M-V's net reactions are 28 kJ/mol (109%) too favourable for the four in which HF replaces a borate's OH, and 6 (47%) off on average for the rest."], "members": [{"member": "SiH₂(GeH₃)–GeH₃", "ωB97M-V": -20.3, "PBE0-D3(BJ)": -7.1, "r²SCAN-D4": -14.9, "LC-ωPBE-D3(BJ)": -14.1, "CCSD(T)": -15.9, "ωB97M-V in C-PCM": -20.1}, {"member": "Si(GeH₃)(OH)₂–GeH₃", "ωB97M-V": -64.0, "PBE0-D3(BJ)": -51.6, "r²SCAN-D4": -61.6, "LC-ωPBE-D3(BJ)": -57.8, "CCSD(T)": -60.5, "ωB97M-V in C-PCM": -62.5}], "agreement": {"margin": 4.0, "all methods": {"on_each_member's_sign": {"agree": 2, "disagree": 0}, "on_each_pair's_order": {"agree": 1, "disagree": 0}}, "PBE0-D3(BJ) against ωB97M-V": {"on_each_member's_sign": {"agree": 2, "disagree": 0}, "on_each_pair's_order": {"agree": 1, "disagree": 0}, "mean_difference": 12.8, "mean_absolute_difference_as_percent_of_the_mean_size": 30.4, "mean_absolute_difference_in_changes_between_members_as_percent_of_their_mean_size": 1.8}, "r²SCAN-D4 against ωB97M-V": {"on_each_member's_sign": {"agree": 2, "disagree": 0}, "on_each_pair's_order": {"agree": 1, "disagree": 0}, "mean_difference": 3.9, "mean_absolute_difference_as_percent_of_the_mean_size": 9.3, "mean_absolute_difference_in_changes_between_members_as_percent_of_their_mean_size": 6.9}, "LC-ωPBE-D3(BJ) against ωB97M-V": {"on_each_member's_sign": {"agree": 2, "disagree": 0}, "on_each_pair's_order": {"agree": 1, "disagree": 0}, "mean_difference": 6.2, "mean_absolute_difference_as_percent_of_the_mean_size": 14.7, "mean_absolute_difference_in_changes_between_members_as_percent_of_their_mean_size": 0.0}, "CCSD(T) against ωB97M-V": {"on_each_member's_sign": {"agree": 2, "disagree": 0}, "on_each_pair's_order": {"agree": 1, "disagree": 0}, "mean_difference": 3.95, "mean_absolute_difference_as_percent_of_the_mean_size": 9.4, "mean_absolute_difference_in_changes_between_members_as_percent_of_their_mean_size": 2.1}, "ωB97M-V in C-PCM against ωB97M-V": {"on_each_member's_sign": {"agree": 2, "disagree": 0}, "on_each_pair's_order": {"agree": 1, "disagree": 0}, "mean_difference": 0.85, "mean_absolute_difference_as_percent_of_the_mean_size": 2.0, "mean_absolute_difference_in_changes_between_members_as_percent_of_their_mean_size": 3.0}}}]}